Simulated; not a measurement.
{"formula": "BaLa2Cr2O7", "space_group": "I4/mmm", "property": "effective masses", "method": {"name": "r²SCAN+U without spin–orbit coupling or phonons, as the bare bands' conductivity masses, averaged over each edge's carriers at 300 K", "program": "The DFT code and BoltzTraP2 26.3.1"}, "notes": ["A carrier's mass is the harmonic mean over directions.", "The distance to the next band is the least at one k-point, among the states within 0.1 eV of the edge.", "The moments are held in their order, which a real crystal may have lost at 300 K. Another order, even of nearly the same energy, can halve or double a heavy mass.", "These masses can depend strongly on the U, and with the same U two codes differed by a quarter in one of our tests. Real carriers in such a crystal may hop as small polarons, which are left out.", "The remaining notes are on the crystal's structure and ground state.", "In our tests on oxides, the gap in r²SCAN with a U missed measured ones by 0.5 eV on average, and was about as often too wide as too narrow.", "r²SCAN+U can choose the wrong magnetic order, or give one to a crystal that really has none."], "caution": "Some of these results are doubtful; see the notes after them.", "values": {"electron_mass_mₑ": 1.0, "electron_masses_by_direction_mₑ": {"in the ab plane": 0.78, "along c": 2.8}, "electron_density_of_states_mass_mₑ": 1.1, "effective_density_of_conduction_states_at_300_K_per_cm3": 2.7e+19, "distance_to_the_next_conduction_band_of_its_spin_eV": 0.32, "hole_mass_mₑ": 3.3, "hole_masses_by_direction_mₑ": {"in the ab plane": 2.4, "along c": 20}, "hole_density_of_states_mass_mₑ": 4.5, "effective_density_of_valence_states_at_300_K_per_cm3": 2.4e+20, "distance_to_the_next_valence_band_of_its_spin_eV": 0.0}, "structure": {"cell": {"a": 3.938, "c": 20.298}, "sites": [["Ba", "2a", 0, 0, 0], ["La", "4e", 0, 0, 0.1809], ["Cr", "4e", 0, 0, 0.4019], ["O", "2b", 0, 0, 0.5], ["O", "4e", 0, 0, 0.298], ["O", "8g", 0, 0.5, 0.1053]], "relaxed_in": "r²SCAN+U (U = 1 eV on Cr)", "starting_structure": "a guess, made by putting other elements into another crystal's structure, and relaxing or resizing it with learned potentials"}, "ground_state": {"method": "r²SCAN+U", "program": "dft", "energy_above_hull_meV_per_atom": 0, "magnetic_order": "antiferromagnetic"}, "notes_on_the_results": {"notes": ["The magnetic cell is twice as large as the crystal's primitive cell. That folds the bands, so the next band can be the same one, brought from another wavevector."], "on_the_method": {"known_error": "We have no test on magnets or on bands as narrow as its holes', whose masses depend strongly on the functional and the U, and whose real carriers often hop as small polarons."}}, "run_times": {"this_property": ["r²SCAN+U single point with band energies, 5 runs (24 atoms, 189 k-points, spin-polarised): from 43 s (bands at 43 k-points) to 8.1 min (bands at 320 k-points) on 16 vCPUs, summing to 19 min.", "BoltzTraP2, band interpolation and Boltzmann transport (24 atoms, 20 bands, 394 irreducible k-points): 6 s on 4 vCPUs (AMD EPYC).", "Together these used 5.0 vCPU-hours."]}}